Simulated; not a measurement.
{"formula": "Tl3Ca2CeS6", "space_group": "C2/m", "property": "relaxed structure and formation energy", "method": {"name": "r²SCAN+rVV10", "program": "our DFT code", "known_error": "On compounds with a large volume per atom in our tests, it missed measured formation enthalpies by 0.06 eV per atom and volumes by 1.7% on average. Its competing phases and elements may have used any of our builds. Put on one zero, their energies agreed within 0.13 meV per atom in nine of ten, but about one magnetic run in fifty ended in another state."}, "notes": ["A learned potential took the relaxation's first steps, and DFT finished it. No distortion of lower symmetry was looked for, except any that an order of spins or orbitals brings, so the crystal may be unstable against one.", "The values with spin–orbit coupling rest on a further run, with no atom moved. All the others leave it out. In our tests on six compounds, our DFT code and VASP differed by 0.01 eV per atom on average in the coupling's effect on the formation energy.", "The hull is built from a list of measured and predicted phases of these elements, in the same method. Most of those were relaxed by a learned potential and then loosely by DFT, which in a few left the potential's cell as it was.", "Without spin–orbit coupling, which lowers free atoms of Tl, Pb, Bi and Po, the cohesive energy is too high.", "The states at the Fermi level are averaged over about 0.1 eV.", "A label such as Tl1 counts that element's sites, in the structure's order.", "The formation energy is relative to hcp Tl, fcc Ca, fcc Ce and orthorhombic S₈.", "Our list of phases has no other structure of this formula, so none was compared.", "r²SCAN leaves the 4f electron of trivalent Ce at the Fermi level, which can make an insulator a metal. A partly filled 4f shell has several states in r²SCAN, and a calculation can end in one that is up to 0.1 eV per atom above the lowest."], "values": {"formation_energy_eV_per_atom": -1.448, "energy_above_hull_meV_per_atom": 82, "cohesive_energy_eV_per_atom": 4.31, "band_gap_eV": 0.0, "states_at_fermi_level_per_eV_per_atom": 0.56, "unenhanced_sommerfeld_coefficient_mJ_per_K2_per_mol_of_atoms": 1.31, "density_g_per_cm3": 5.53, "volume_Å3_per_atom": 25.65, "magnetic_order": "none", "formation_energy_with_spin_orbit_eV_per_atom": -1.414, "band_gap_with_spin_orbit_eV": 0.0, "states_at_fermi_level_with_spin_orbit_per_eV_per_atom": 0.56, "dimensions_of_bonding": 3, "is_polar": false, "nearest_neighbours_Å": {"Ce–S": 2.72, "Ca–S": 2.83, "Tl–S": 3.1}, "neighbours": {"Tl1": "6 S (4 at 3.10 and 2 at 3.17 Å) [TlS₆ octahedron, angles 79 to 101°]", "Tl2": "6 S (4 at 3.10 and 2 at 3.17 Å) [TlS₆ octahedron, angles 79 to 100°]", "Ca": "6 S (2 at 2.83 and 4 at 2.84 Å) [CaS₆ octahedron, angles 83 to 94°]", "Ce": "6 S (4 at 2.72 and 2 at 2.74 Å) [CeS₆ octahedron]", "S1": "1 Ce at 2.74 Å, 2 Ca at 2.84 Å and 3 Tl (2 at 3.10 and 1 at 3.17 Å)", "S2": "1 Ce at 2.72 Å, 2 Ca at 2.83 and 2.84 Å and 3 Tl (2 at 3.10 and 1 at 3.17 Å)"}, "lowest_mixture_of_other_formulas": [{"formula": "Tl4CeS4", "space_group": "C2/m", "share_of_atoms": 0.508, "formation_energy_eV_per_atom": -1.008, "structure_is_from": "Alexandria"}, {"formula": "CaS", "space_group": "Fm-3m", "share_of_atoms": 0.333, "formation_energy_eV_per_atom": -2.485, "structure_is_from": "the Materials Project"}, {"formula": "TlCe2S6", "space_group": "Immm", "share_of_atoms": 0.121, "formation_energy_eV_per_atom": -1.504, "structure_is_by_analogy": true}, {"formula": "Tl2S5", "space_group": "P2_12_12_1", "share_of_atoms": 0.038, "formation_energy_eV_per_atom": -0.2, "structure_is_from": "the Materials Project"}], "energy_above_that_mixture_meV_per_atom": 82}, "structure": {"cell": {"a": 7.069, "b": 12.242, "c": 7.495, "beta": 108.33}, "sites": [["Tl", "2a", 0, 0, 0], ["Tl", "4g", 0, 0.3305, 0], ["Ca", "4h", 0, 0.1658, 0.5], ["Ce", "2d", 0, 0.5, 0.5], ["S", "4i", 0.2508, 0, 0.7157], ["S", "8j", 0.2312, 0.3391, 0.7109]], "relaxed_in": "r²SCAN+rVV10", "before_relaxation": {"source": "a calculated one from the Alexandria database", "space_group": "C2/m", "cell": {"a": 7.164, "b": 12.407, "c": 7.566, "beta": 108.4}, "sites": [["Tl", "2a", 0, 0, 0], ["Tl", "4g", 0, 0.3311, 0], ["Ca", "4h", 0, 0.1659, 0.5], ["Ce", "2d", 0, 0.5, 0.5], ["S", "4i", 0.2509, 0, 0.7124], ["S", "8j", 0.2296, 0.3398, 0.708]]}}, "notes_on_the_results": {"notes": ["Through its 6 S, each Tl shares edges with 6 Tl, 4 Ca and 2 Ce, and corners with 4 Ca and 2 Ce. Through its 6 S, Ca shares edges with 6 Tl, 3 Ca and 3 Ce, and corners with 6 Tl. Through its 6 S, Ce shares edges with 6 Tl and 6 Ca, and corners with 6 Tl.", "No lower state came from starting with parallel or opposed spins.", "Its Fermi level lies about 0.5 eV below a gap of about 0.5 eV, with 1 hole between them for every 12 atoms."]}, "run_times": {"relaxation_and_ground_state": ["The learned potential PET-MAD, first guess at the structure, which DFT may not use (12 atoms): 13 s on 4 vCPUs (AMD EPYC).", "Our DFT code, r²SCAN+rVV10 single point (12 atoms, 32 k-points, spin-polarised): 26 s on 4 vCPUs (Intel Xeon).", "Our DFT code, r²SCAN+rVV10 single point, 12 runs (light settings): from 5 s (12 atoms, 108 k-points) to 51 s (24 atoms, 72 k-points, spin-polarised) on 16 vCPUs (Intel Xeon), summing to 4.3 min.", "Our DFT code, r²SCAN+rVV10 relaxation, 2 runs (12 atoms): 20 s (288 k-points, 2 steps) and 29 s (135 k-points, 6 steps) on 16 vCPUs (Intel Xeon).", "Our DFT code, r²SCAN+rVV10 single point with band energies (12 atoms, 160 k-points, bands at 227 k-points): 22 s on 16 vCPUs (Intel Xeon).", "Our DFT code, r²SCAN+rVV10 single point with density of states (12 atoms, 63 k-points, 504-point k-mesh for the density of states): 19 s on 16 vCPUs (Intel Xeon).", "Our DFT code, r²SCAN+rVV10+SOC single point with density of states (12 atoms, 63 k-points, 504-point k-mesh for the density of states): 45 s on 16 vCPUs (Intel Xeon).", "Together these used 1.8 vCPU-hours."]}}